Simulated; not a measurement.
{"formula": "KLiAgCl3", "space_group": "P2_1/m", "property": "Bader charges", "method": {"name": "r²SCAN+rVV10, with Bader's analysis of the density", "program": "our DFT code", "known_error": "In our tests on over 100 crystals, our DFT code's and VASP's mean charges of an element differed by 0.01 e in the median, and by about 0.3 e at most, in perchlorates, where our DFT code's match a calculation with all the electrons."}, "notes": ["Sites are numbered by element in the order of the structure's list, and are given only where an element's atoms differ by 0.05 e or more.", "A Bader charge is not an oxidation state: in a salt it's usually smaller, and in an alloy it also counts how the atoms share the space.", "Our own script averages the atoms' charges, and gives any maximum of the density on a bond between two like atoms of a non-metal or metalloid to those atoms.", "The remaining notes are on the crystal's structure and ground state.", "r²SCAN+rVV10 puts Cu's and Ag's filled d levels too high, so such a compound's gap is typically 1 to 2 eV too narrow, and can close."], "structure": {"cell": {"a": 7.946, "b": 4.016, "c": 9.198, "beta": 108.89}, "sites": [["K", "2e", 0.2025, 0.25, 0.2426], ["Li", "2e", 0.1461, 0.25, 0.6263], ["Ag", "2e", 0.6335, 0.25, 0.0924], ["Cl", "2e", 0.122, 0.25, 0.8793], ["Cl", "2e", 0.5148, 0.25, 0.7863], ["Cl", "2e", 0.8149, 0.25, 0.4944]], "relaxed_in": "r²SCAN+rVV10", "starting_structure": "a calculated one from the Alexandria database"}, "values": {"mean_charges_e": {"K": 0.86, "Li": 0.9, "Ag": 0.56, "Cl": -0.78}, "charges_of_unlike_sites_e": {"Cl1": -0.76, "Cl2": -0.68, "Cl3": -0.88}, "mean_basin_volumes_Å3": {"K": 20.5, "Li": 3.5, "Ag": 19.1, "Cl": 31.0}}, "ground_state": {"method": "r²SCAN+rVV10", "program": "our DFT code", "energy_above_hull_meV_per_atom": 29, "magnetic_order": "none"}, "run_times": {"this_property": ["Our DFT code, r²SCAN+rVV10 single point with Bader charges (12 atoms, 144 k-points): 16 s on 16 vCPUs (Intel Xeon)."]}}